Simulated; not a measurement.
{"formula": "Sc5Ru4Cu", "space_group": "P4/mmm", "property": "Mössbauer parameters", "of": {"nucleus": "99Ru"}, "method": {"name": "r²SCAN", "program": "dft", "known_error": "In our tests its isomer shifts missed 11 measured ones by 0.06 mm/s on average, of a range of 1.9."}, "notes": ["The parameters are for atoms at rest. Velocities are for the γ ray of 89.4 keV. The coupling is eQVzz, for the excited level's tabulated quadrupole moment Q of +231 mb (Stone, IAEA, INDC(NDS)-0833, 2021). A site's number counts its element's sites in the structure's order.", "The isomer shift is against Ru metal, from the density at the nucleus by a straight line that is fitted to the measured shifts of 11 sites. Four of those are complex ions, which we calculated in salts of our own choice. We haven't compared this nucleus's calculated couplings with measured ones."], "structure": {"cell": {"a": 3.217, "c": 15.88}, "sites": [["Sc", "1a", 0, 0, 0], ["Sc", "2g", 0, 0, 0.1985], ["Sc", "2g", 0, 0, 0.3945], ["Ru", "2h", 0.5, 0.5, 0.1008], ["Ru", "2h", 0.5, 0.5, 0.304], ["Cu", "1d", 0.5, 0.5, 0.5]], "relaxed_in": "r²SCAN", "starting_structure": "a calculated one from the Alexandria database"}, "values": {"sites": {"Ru1": {"isomer_shift_mm_per_s": -0.13, "quadrupole_coupling_mm_per_s": -0.03, "Vzz_1e21_V_per_m2": -0.32, "asymmetry": 0, "Vzz_axis": "along c"}, "Ru2": {"isomer_shift_mm_per_s": -0.08, "quadrupole_coupling_mm_per_s": 0.17, "Vzz_1e21_V_per_m2": 2.14, "asymmetry": 0, "Vzz_axis": "along c"}}, "mean_isomer_shift_mm_per_s": -0.11}, "ground_state": {"method": "r²SCAN", "program": "dft", "energy_above_hull_meV_per_atom": 14, "magnetic_order": "none"}, "notes_on_the_results": {"notes": ["By Löwdin's projections, Ru1's d orbitals hold 7.63 electrons, and dxy + dx²−y² − (dxz + dyz)/2 − dz² is 0.00, with z along the axis of Vzz; Ru2's d orbitals hold 7.62 electrons, and dxy + dx²−y² − (dxz + dyz)/2 − dz² is −0.02, with z along the axis of Vzz. These counts move charge from anions to cations, so they compare only between sites with like neighbours, and to about 0.03 electron. A positive imbalance makes Vzz more positive, but uneven p orbitals, which aren't counted, often outweigh it."]}, "run_times": {"this_property": ["r²SCAN single point with electric field gradients (10 atoms, 2,400 k-points): 17 s on 16 vCPUs (AMD EPYC).", "r²SCAN single point with electric field gradients (10 atoms, 1,176 k-points): 38 s on 4 vCPUs (AMD EPYC).", "r²SCAN single point (10 atoms, 512 k-points): 29 s on 4 vCPUs (AMD EPYC).", "Together these used 9.0 vCPU-minutes."]}}